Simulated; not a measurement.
{"formula": "Nb2MoCr", "space_group": "P4/mmm", "property": "plasma frequency and Fermi velocity", "method": {"name": "r²SCAN", "program": "The DFT code and BoltzTraP2 26.3.1", "known_error": "In our tests on 28 metals, its plasma frequencies missed the measured ones by 13% in the median and were mostly too high, most of all in the magnets Fe and FeSn, at 1.7 and 2.6 times the measured."}, "notes": ["BoltzTraP2 interpolated the bands from 396 irreducible k-points. The sums over the Fermi surface are at 300 K, without spin–orbit coupling. The plasma frequency is Drude's, unscreened. All electrons are taken to have one mean free path λ, which isn't calculated. Correlations that make electrons heavier are left out.", "These are the figures of the magnetic order that is given, and can change much with that order.", "The remaining notes are on the crystal's structure and ground state.", "r²SCAN puts the magnetic metals Cr, Fe and Co too low in energy beside many of their compounds, so one that has been made can seem unstable, most of all where that element is among its competing phases.", "r²SCAN can give a metal moments that are too large, or that the real one lacks, and can choose the wrong order."], "values": {"plasma_frequency_eV": 5.63, "rms_fermi_velocity_1e5_m_per_s": 4.99, "resistivity_times_mean_free_path_1e-16_ohm_m2": 8.41, "lowest_plasma_frequency_eV": 4.22, "highest_plasma_frequency_eV": 6.21, "resistivity_times_mean_free_path_along_best_axis_1e-16_ohm_m2": 6.94, "resistivity_times_mean_free_path_along_worst_axis_1e-16_ohm_m2": 14.6}, "structure": {"cell": {"a": 3.164, "c": 6.355}, "sites": [["Nb", "2g", 0, 0, 0.2537], ["Mo", "1c", 0.5, 0.5, 0], ["Cr", "1d", 0.5, 0.5, 0.5]], "relaxed_in": "r²SCAN", "starting_structure": "a calculated one from the Alexandria database"}, "ground_state": {"method": "r²SCAN", "program": "dft", "energy_above_hull_meV_per_atom": 114, "magnetic_order": "antiferromagnetic"}, "notes_on_the_results": {"notes": ["The plasma frequency is 6.21 eV in the ab plane and 4.22 along c, with a root mean square of 5.63. On their own k-mesh, these sums have 0.77 states per eV and atom at the Fermi level.", "The resistivity times λ is 6.94 × 10⁻¹⁶ Ω m² in the ab plane and 14.6 along c, with a harmonic mean of 8.41."]}, "run_times": {"this_property": ["r²SCAN single point with band energies, 5 runs (8 atoms, 676 k-points, spin-polarised): from 11 s (bands at 396 k-points) to 22 s (bands at 320 k-points) on 16 vCPUs (AMD EPYC), summing to 86 s.", "BoltzTraP2, band interpolation and Boltzmann transport, 3 runs (8 atoms, 18 bands): from 14 s (77 irreducible k-points) to 16 s (396 irreducible k-points) on 4 vCPUs (AMD EPYC), summing to 44 s.", "Together these used 26 vCPU-minutes."]}}